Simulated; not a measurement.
{"formula": "NdAu3Al7", "space_group": "R-3c", "property": "plasma frequency and Fermi velocity", "method": {"name": "r²SCAN", "program": "Our DFT code and BoltzTraP2 26.3.1", "known_error": "In our tests on 28 metals, its plasma frequencies missed the measured ones by 13% in the median and were mostly too high, most of all in the magnets Fe and FeSn, at 1.7 and 2.6 times the measured."}, "notes": ["BoltzTraP2 interpolated the bands from 189 irreducible k-points. The sums over the Fermi surface are at 300 K, without spin–orbit coupling. The plasma frequency is Drude's, unscreened. All electrons are taken to have one mean free path λ, which isn't calculated. Correlations that make electrons heavier are left out.", "The remaining notes are on the crystal's structure and ground state.", "Nd is calculated as trivalent, with its 4f electrons held in the core, so their moment and levels are left out. Its PAW file is pslibrary's, regenerated with an added f projector that was set by agreement with VASP.", "The ground state's values with spin–orbit coupling are our DFT code's without it, plus the changes that VASP finds in r²SCAN, since our DFT code can't add it with our PAW files that hold 4f electrons in the core."], "structure": {"cell": {"a": 8.111, "c": 21.089}, "sites": [["Nd", "6b", 0, 0, 0], ["Au", "18e", 0.3225, 0, 0.25], ["Al", "6a", 0, 0, 0.25], ["Al", "36f", 0.0099, 0.2041, 0.1371]], "relaxed_in": "r²SCAN", "starting_structure": "a measured one from the Crystallography Open Database"}, "values": {"plasma_frequency_eV": 3.58, "rms_fermi_velocity_1e5_m_per_s": 7.07, "resistivity_times_mean_free_path_1e-16_ohm_m2": 28.1, "lowest_plasma_frequency_eV": 2.23, "highest_plasma_frequency_eV": 4.09, "resistivity_times_mean_free_path_along_best_axis_1e-16_ohm_m2": 22.1, "resistivity_times_mean_free_path_along_worst_axis_1e-16_ohm_m2": 61.7}, "ground_state": {"method": "r²SCAN", "program": "our DFT code", "energy_above_hull_meV_per_atom": 14, "magnetic_order_without_4f_moments": "none"}, "notes_on_the_results": {"notes": ["The plasma frequency is 4.09 eV in the ab plane and 2.23 along c, with a root mean square of 3.58. On their own k-mesh, these sums have 0.18 states per eV and atom at the Fermi level.", "The resistivity times λ is 22.1 × 10⁻¹⁶ Ω m² in the ab plane and 61.7 along c, with a harmonic mean of 28.1."]}, "run_times": {"this_property": ["Our DFT code, r²SCAN single point with band energies, 5 runs (22 atoms, 5×5×5 k-mesh): from 12 s (bands at 32 k-points) to 40 s (bands at 320 k-points) on 16 vCPUs (AMD EPYC), summing to 2.1 min.", "BoltzTraP2, band interpolation and Boltzmann transport, 3 runs (22 atoms, 5 bands): from 5 s (32 irreducible k-points) to 5 s (189 irreducible k-points) on 4 vCPUs (AMD EPYC), summing to 15 s.", "Together these used 35 vCPU-minutes."]}}